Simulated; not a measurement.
{"formula": "GaAlP2", "space_group": "I-42d", "property": "point defect", "of": {"defect": "Co on Ga's site"}, "method": {"name": "HSE06 supercell at one k-point, with the atoms held where r²SCAN left them after a search in PBEsol, and corrected for its size", "program": "VASP 6.6.1, with our DFT code for the band gap and the permittivities, and pydefect 0.10.1 for the correction", "known_error": "Twelve levels of V to Ni in five semiconductors, none an oxide or halide, lay 0.2 eV too near the valence band on average and up to 0.75."}, "notes": ["VASP then ran HSE06 on five of the defect's structures and on the perfect cell, with the atoms held. Those are the states that were stable in r²SCAN or might become so, with any other spin that lay lowest in PBEsol but that neither of the two could hold, and the hybrid hasn't tested any other charge. The valence-band top is the perfect cell's highest level, moved by r²SCAN's step from its k-point to the true top, and the gap of 2.3 eV is HSE06's by our DFT code.", "Where Co has a partly filled d or f shell, its levels are less sure, since its structures and spins come from semilocal functionals, and a hybrid too can misplace such a shell.", "An electron that might trap itself beside it wasn't sought. Only the nearest neighbours are listed, so longer bonds may be left out.", "The remaining notes are on the crystal's structure and ground state.", "The gap in r²SCAN is typically 20 to 30% too narrow, by our tests."], "caution": "Some of these results are doubtful; see the notes after them.", "values": {"host_band_gap_eV": 2.28, "stable_charges": [0, -1], "transition_levels": [{"charges": "0/-1", "above_valence_band_eV": 0.37, "below_conduction_band_eV": 1.92}]}, "structure": {"cell": {"a": 5.465, "c": 10.935}, "sites": [["Ga", "4a", 0, 0, 0], ["Al", "4b", 0, 0, 0.5], ["P", "8d", 0.2496, 0.25, 0.125]], "relaxed_in": "r²SCAN", "starting_structure": "a calculated one from the Alexandria database"}, "ground_state": {"method": "r²SCAN", "program": "our DFT code", "energy_above_hull_meV_per_atom": 4, "magnetic_order": "none"}, "notes_on_the_results": {"notes": ["Charges from +2 to −4 were calculated, in a supercell of 48 atoms whose images lie 10.2 Å apart. There, at one mean-value k-point, away from Γ, VASP relaxed 35 defect structures with PBEsol, and then, with r²SCAN, the best at each charge that the defect held. A relaxation stops, often at its first step in the second functional, once it is predicted to gain under 4 meV more in the first or 8 meV in the second, and that gain is counted. One that runs out of steps may have up to 50 meV left. The size correction (after Kumagai and Oba) uses a static permittivity of 10.4.", "As the Fermi level rises through the gap, the defect's charge goes from 0 to −1. (0/−1) lies 0.37 eV above the valence-band top and 1.92 eV below the conduction-band bottom. No positive state was found to be stable in the gap (though the crossing (+1/0) lies only 0.24 eV inside the valence band).", "Counting from the valence-band top, the study from r²SCAN's energies, in the same gap, has (+1/0) at 0.18 eV; (0/−1) at 0.63 eV.", "At a charge of 0, with two unpaired electrons and 87% of the atoms' spin on one Co, it has 4 P at 2.28 Å, where Ga had 4 P at 2.37 Å. At a charge of −1, with three unpaired electrons and 93% of the atoms' spin on one Co, it has 4 P at 2.29 Å, where Ga had 4 P at 2.37 Å.", "At a charge of +1, HSE06 leaves a force of 0.8 eV/Å, net of any in the perfect cell, on an atom of a localised state that misses being stable by 0.24 eV, so that state might gain up to some tenths of an eV by relaxing.", "Another form of this crystal is 1 meV per atom lower, so this one may be unstable to a distortion that this supercell can't hold."]}, "run_times": {"this_property": ["Our DFT code, r²SCAN single point (8 atoms, 75 k-points): 6 s on 4 vCPUs (AMD EPYC).", "Our DFT code, HSE06 single point with band energies (8 atoms, 75 k-points, bands at 3 k-points): 28 s on 16 vCPUs (AMD EPYC).", "Our DFT code, r²SCAN single point with band energies (8 atoms, 147 k-points, bands at 4 k-points): 9 s on 4 vCPUs (AMD EPYC).", "Our DFT code, r²SCAN DFPT Γ-point phonons, permittivity and Born charges with their ground state (8 atoms, 5×5×5 k-mesh, further k-points of its own for the field's response): 27 s on 16 vCPUs (AMD EPYC).", "pydefect, finite-size charge corrections, 42 runs: 1 to 3 s each on 4 vCPUs (AMD EPYC), summing to 89 s.", "Its runs, timed or not, include those on the perfect crystal, and the semilocal search for the defect's structures."]}}